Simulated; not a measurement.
{"formula": "Pt2Zn2Ga", "space_group": "P-3m1", "property": "Bader charges", "method": {"name": "r²SCAN, with Bader's analysis of the density", "program": "our DFT code", "known_error": "In our tests on over 100 crystals, our DFT code's and VASP's mean charges of an element differed by 0.01 e in the median, and by about 0.3 e at most, in perchlorates, where our DFT code's match a calculation with all the electrons."}, "notes": ["A Bader charge is not an oxidation state: in a salt it's usually smaller, and in an alloy it also counts how the atoms share the space.", "Our own script averages the atoms' charges, and gives any maximum of the density on a bond between two like atoms of a non-metal or metalloid to those atoms.", "Electrons between the atoms, as in an electride, count as an atom's unless the density has a maximum there.", "The values leave out spin–orbit coupling."], "values": {"mean_charges_e": {"Pt": -0.97, "Zn": 0.57, "Ga": 0.81}, "mean_basin_volumes_Å3": {"Pt": 21.0, "Zn": 13.3, "Ga": 12.2}}, "structure": {"cell": {"a": 4.209, "c": 5.266}, "sites": [["Pt", "2d", "1/3", "2/3", 0.1526], ["Zn", "2d", "1/3", "2/3", 0.6318], ["Ga", "1a", 0, 0, 0]], "relaxed_in": "r²SCAN", "starting_structure": "a calculated one from the Alexandria database"}, "ground_state": {"method": "r²SCAN", "program": "our DFT code", "energy_above_hull_meV_per_atom": 72, "magnetic_order": "none"}, "run_times": {"this_property": ["Our DFT code, r²SCAN single point with Bader charges (5 atoms, 1,152 k-points): 15 s on 4 vCPUs (AMD EPYC)."]}}